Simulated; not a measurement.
{"formula": "K4RhIr3S8", "space_group": "R-3m", "property": "Bader charges", "method": {"name": "r²SCAN, with Bader's analysis of the density", "program": "our DFT code", "known_error": "In our tests on over 100 crystals, our DFT code's and VASP's mean charges of an element differed by 0.01 e in the median, and by about 0.3 e at most, in perchlorates, where our DFT code's match a calculation with all the electrons."}, "notes": ["A Bader charge is not an oxidation state: in a salt it's usually smaller, and in an alloy it also counts how the atoms share the space.", "Our own script averages the atoms' charges, and gives any maximum of the density on a bond between two like atoms of a non-metal or metalloid to those atoms.", "The values leave out spin–orbit coupling.", "The remaining notes are on the crystal's structure and ground state.", "The gap in r²SCAN is typically 20 to 30% too narrow, by our tests."], "structure": {"cell": {"a": 7.403, "c": 20.194}, "sites": [["K", "3a", 0, 0, 0], ["K", "9e", 0.5, 0, 0], ["Rh", "3b", 0, 0, 0.5], ["Ir", "9d", 0.5, 0, 0.5], ["S", "6c", 0, 0, 0.2222], ["S", "18h", 0.1663, 0.8337, 0.1108]], "relaxed_in": "r²SCAN", "starting_structure": "a calculated one from the Alexandria database"}, "values": {"mean_charges_e": {"K": 0.79, "Rh": 0.58, "Ir": 0.56, "S": -0.68}, "mean_basin_volumes_Å3": {"K": 19.5, "Rh": 15.2, "Ir": 17.0, "S": 21.9}}, "ground_state": {"method": "r²SCAN", "program": "our DFT code", "energy_above_hull_meV_per_atom": 0, "magnetic_order": "none"}, "run_times": {"this_property": ["Our DFT code, r²SCAN single point with Bader charges (16 atoms, 5×5×5 k-mesh): 28 s on 4 vCPUs (Intel Xeon)."]}}